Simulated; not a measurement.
{"formula": "Cu2MgSiS4", "space_group": "I-42m", "property": "point defect", "of": {"defect": "Cu vacancy"}, "method": {"name": "HSE06 supercell at one k-point, with the atoms held where r²SCAN left them after a search in PBEsol, and corrected for its size", "program": "VASP 6.6.1, with our DFT code for the band gap and the permittivities, and pydefect 0.10.1 for the correction"}, "notes": ["Charges from +1 to −1 were calculated, in a supercell of 48 atoms whose images lie 9.9 Å apart. There, at one mean-value k-point, away from Γ, VASP relaxed six defect structures with PBEsol, and then, with r²SCAN, the best at each charge that the defect held. A relaxation stops, often at its first step in the second functional, once it is predicted to gain under 4 meV more in the first or 8 meV in the second, and that gain is counted. One that runs out of steps may have up to 50 meV left. The size correction (after Kumagai and Oba) uses a static permittivity of 8.2.", "The remaining notes are on the crystal's structure and ground state.", "r²SCAN puts Cu's and Ag's filled d levels too high, so such a compound's gap is typically 0.6 to 1.1 eV too narrow, and can close."], "caution": "Some of these results are doubtful; see the notes after them.", "values": {"host_band_gap_eV": 2.98, "stable_charges": [0, -1], "transition_levels": [{"charges": "0/-1", "above_valence_band_eV": 0.22, "below_conduction_band_eV": 2.75, "kind": "shallow acceptor"}]}, "structure": {"cell": {"a": 5.391, "c": 10.228}, "sites": [["Cu", "4d", 0, 0.5, 0.25], ["Mg", "2a", 0, 0, 0], ["Si", "2b", 0, 0, 0.5], ["S", "8i", 0.2249, 0.2249, 0.3742]], "relaxed_in": "r²SCAN", "starting_structure": "a calculated one from the Open Quantum Materials Database"}, "ground_state": {"method": "r²SCAN", "program": "our DFT code", "energy_above_hull_meV_per_atom": 3, "magnetic_order": "none"}, "notes_on_the_results": {"notes": ["VASP then ran HSE06 on two of the defect's structures and on the perfect cell, with the atoms held. Those are the states that were stable in r²SCAN or might become so, and the hybrid hasn't tested any other charge. The valence-band top is the perfect cell's highest level, moved by r²SCAN's step from its k-point to the true top, and the gap of 3.0 eV is HSE06's by our DFT code.", "As the Fermi level rises through the gap, the defect's charge goes from 0 to −1. (0/−1) is shallow: no deeper state of its hole was found, and a hydrogen-like model with a calculated band mass of 1.1 free-electron masses binds it by roughly 0.22 eV. No positive state was found to be stable in the gap.", "Counting from the valence-band top, the study from r²SCAN's energies, in the same gap, has (0/−1) shallow, about 0.22 eV from the valence-band top by a hydrogen-like model.", "At a charge of −1, its 4 nearest S (at first 2.30 Å away) move about 0.05 Å inwards.", "In HSE06 some of the charge is in a band at a charge of 0, so that state is left out.", "These further numbers aren't settled. A state at a charge of 0 isn't counted, since some of the charge is in a band. If it is counted, then by HSE06's own states, at 0 and −1, (0/−1) lies 0.23 eV above the valence-band top. The energy of so spread a hole depends on the cell. At its one k-point, the perfect crystal's highest filled level lies 0.10 eV below the valence-band top, and the hole gains up to 0.15 eV by exchange with itself.", "A shallow level's depth isn't the hybrid's own, since the model takes its mass and permittivity from the study in r²SCAN. HSE06 often makes so wide a gap too narrow, by a few tenths of an eV or, in the widest, by over 2 eV, so levels may lie further from one edge or both than is given, and one just inside the true gap may be missed."], "on_the_method": {"known_error": "This sort of defect wasn't checked systematically, but donors' levels deeper than 0.1 eV were 0.3 eV from measured ones on average, and anion vacancies' 0.5 eV."}}, "run_times": {"this_property": ["Our DFT code, r²SCAN single point (8 atoms, 75 k-points): 7 s on 4 vCPUs (Intel Xeon).", "Our DFT code, HSE06 single point with band energies (8 atoms, 75 k-points, bands at 4 k-points): 22 s on 16 vCPUs (Intel Xeon).", "Our DFT code, r²SCAN single point with band energies (8 atoms, 147 k-points, bands at 4 k-points): 7 s on 4 vCPUs (Intel Xeon).", "Our DFT code, r²SCAN DFPT Γ-point phonons, permittivity and Born charges with their ground state (8 atoms, 5×5×5 k-mesh, further k-points of its own for the field's response): 21 s on 16 vCPUs (AMD EPYC).", "pydefect, finite-size charge corrections, 6 runs: 2 to 3 s each on 4 vCPUs (AMD EPYC), summing to 14 s.", "Its runs, timed or not, include those on the perfect crystal, and the semilocal search for the defect's structures."]}}